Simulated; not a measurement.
{"step": "MoO(OH)* → MoO2* + H*", "face": "tetragonal MoSi₂(110)", "about": "Part of a network of reactions for the thermal atomic layer deposition of MoSi2 on itself. The slab was cut from the crystal at rev-vdW-DF2's lattice (a = 3.215, c = 7.867 Å), and is 6.8 Å thick, with its lowest 50% of atoms held and Mo and Si outermost. In rev-vdW-DF2 its surface energy is 8% above that of the lowest face that was tried, (112), at chemical potentials midway between those of the film's equilibria with its two neighbouring solids. In rev-vdW-DF2's tests of this slab with Cl, CO and an adatom, a finer k-mesh than the energies' moved an energy of adsorption by up to 0.005 eV (0.2%), a wider cell (where the site was the same) by 0.007 eV (0.3%), and more held layers by 0.04 eV (2.1%), where the percentages are of those energies' mean size. The film is taken to be this form of the crystal, though it may grow in another, or be amorphous.", "method": "Plane-wave PAW DFT in our DFT code. rev-vdW-DF2 made the structures and vibrations, from starts that learned potentials proposed, and r²SCAN+rVV10, optB88-vdW and RPBE are single points on those structures. optB88-vdW is close kin to rev-vdW-DF2, so their agreement shows little, and RPBE has no dispersion, so it binds large fragments too weakly. A star marks what is adsorbed. Each fragment is alone in its cell on a clean face, where a film that grows is crowded and rough. Energies are electronic, with no zero-point energy unless they say so. The slab is Mo28Si56, with its lowest 42 atoms held, in a cell of 1.25 nm² by 22.5 Å, with a dipole correction. Its k-mesh is 2×2 shifted for structures and 3×3 for energies, which are extrapolated from a Gaussian smearing of 0.2 eV. Each energy had a search for lower electronic states. rev-vdW-DF2's also tested for a magnet, and the other methods have spin only where it found one. Wavenumbers are with the slab held still, so by the reduced mass the stretch of a bond to one of its atoms is too low, by up to about half where that atom is much the lighter. Reactants and products are each at their lowest found, and apart, from runs that aren't among those timed here. Atoms count as bonded within 1.22 times the sum of their covalent radii plus 0.1 Å, and hollows of different stacking aren't told apart.", "search": "The learned potential PET-MAD began 18 scans and 40 guesses with the bonds half made, and refined the lowest, which it also tried at 24 other places. Another learned potential climbed from 32 copies of the lowest tops. DFT tried 2 of the lowest paths, and a lower one may exist. Moves between sites and conformers are taken to be faster than the step. One calculator jumped between all these structures, which is the likely cause of any warning on its trajectory's energy.", "known_errors": ["Against 15 barriers of small molecules on Ru, Rh, Ir and NiAl, derived from measurements (three are those of functionals that match molecular beams, one of them RPBE), the mean absolute error was 0.41 eV (46% of the mean size) in rev-vdW-DF2, 0.50 (55%) in r²SCAN+rVV10, 0.35 (39%) in optB88-vdW and 0.16 (18%) in RPBE. On average rev-vdW-DF2 put the 7 from the gas 0.56 eV (77%) too low, the 5 splittings on the surface 0.29 eV (31%) too low and the 3 recombinations 0.28 eV (22%) too high. In rev-vdW-DF2, 29 differences between them of over 0.2 eV (0.87 on average) were 58% off, and 86% had the right sign. So rev-vdW-DF2 missed our pass mark (0.2 eV and 25%, with differences under 50% off and 85% right in sign). RPBE met it. Trends between faces are barely tested. No measured case had a halogen, a precursor or a large ligand, or was on Mo or a silicide.", "In all 26 whole reactions that were checked against tabulated enthalpies (of metal halides, carbonyls and RuO₄), all four methods put the way from the gaseous precursor to the film too far uphill, by a mean 1.6 to 1.9 eV a molecule (47% to 57% of the mean size). Their spread doesn't show this error, and how it's shared among the steps is unknown.", "A random 162 steps were searched again on PET-MAD alone, about three times as hard and from another seed. In rev-vdW-DF2 its top was over 0.1 eV lower (about 14% of a typical barrier) in 24, and that much higher in 11. Only 10 of the lower ones were converged saddles that lead to the products, and those were at most 0.5 eV lower.", "As a test of the program alone, VASP made r²SCAN+rVV10 single points on the same structures for 1099 steps of smaller fragments without spin. Its barriers differed from our DFT code's by a mean 0.004 eV (0.6% of their mean size), and by at most 0.03."], "outcome": "The top is a saddle that was converged on DFT's forces, with a negative curvature along its mode. DFT relaxations from its two sides gave the structures before and after it. Those could stop at 0.05 eV/Å, so either may be a shelf and no true minimum.", "top_above_the_reactants_eV": {"rev-vdW-DF2": 0.87, "r²SCAN+rVV10": 0.92, "optB88-vdW": 0.93, "RPBE": 0.91, "range": "0.06 eV, 7% of their mean size (0.06 eV without RPBE)"}, "reaction_energy_eV": {"rev-vdW-DF2": -0.11, "r²SCAN+rVV10": -0.02, "optB88-vdW": -0.13, "RPBE": -0.04, "range": "0.11 eV, of values near zero (0.11 eV without RPBE)", "signs": "too near zero to tell"}, "rates": {"about": "By transition-state theory, at kT/h over the highest in free energy of the top and the two sides, with no tunnelling, diffusion or count of equivalent paths. Where two fragments meet, a constant is per site, and is to be multiplied by both coverages. The adsorbate's atoms vibrate harmonically on a rigid slab, with imaginary modes and those under 50 cm⁻¹ raised to that, which understates the entropy of what is loosely bound.", "°C": [200, 300, 400], "forward": {"rev-vdW-DF2_zero_point_change_to_the_top_eV": -0.15, "rev-vdW-DF2_prefactor_over_the_top_at_300_°C_per_s": "1.6e+12", "log10_rate_constant_per_s": {"rev-vdW-DF2": [4.5, 5.9, 6.8], "r²SCAN+rVV10": [4.0, 5.4, 6.4], "optB88-vdW": [3.9, 5.4, 6.4], "RPBE": [4.1, 5.6, 6.6], "range": [0.6, 0.5, 0.4], "range_without_RPBE": [0.6, 0.5, 0.4]}}, "backward": {"rev-vdW-DF2_zero_point_change_to_the_top_eV": -0.02, "rev-vdW-DF2_prefactor_over_the_top_at_300_°C_per_s": "1.4e+12", "log10_rate_constant_per_s": {"rev-vdW-DF2": [1.9, 3.7, 4.9], "r²SCAN+rVV10": [2.3, 4.0, 5.2], "optB88-vdW": [1.1, 3.0, 4.4], "RPBE": [2.2, 4.0, 5.2], "range": [1.2, 1.0, 0.8], "range_without_RPBE": [1.2, 1.0, 0.8]}}}, "in_rev-vdW-DF2": {"apart": {"MoO(OH)*": "Mo to 2 Mo and 2 Si; O to 1 Mo (×2)", "MoO2*": "Mo to 2 Mo and 2 Si; O to 1 Mo (×2)", "H*": "H to 1 Mo"}, "along_the_path": {"before": {"eV_against_the_top_on_the_structures_mesh": -0.91, "parting_O2–H3_Å": 0.97, "bonded": "Mo to 2 Mo and 2 Si; O to 1 Mo (×2)"}, "top": {"eV_against_the_top_on_the_structures_mesh": 0.0, "parting_O2–H3_Å": 1.35, "bonded": "Mo to 2 Mo and 2 Si; O to 1 Mo (×2); H to 1 Mo and 1 Si"}, "after": {"eV_against_the_top_on_the_structures_mesh": -0.61, "parting_O2–H3_Å": 2.28, "bonded": "Mo to 2 Mo and 2 Si; O to 1 Mo (×2); H to 1 Mo and 1 Si"}}, "at_the_top": {"bonds_to_the_slab_Å": {"Mo1–Si(s)": [2.36, 2.38], "Mo1–Mo(s)": [2.85, 2.91], "O2–Mo(s)": [2.25], "H3–Si(s)": [1.84], "H3–Mo(s)": [1.99], "O4–Mo(s)": [2.03]}, "own_bonds_Å": {"Mo1–O2": 1.89, "Mo1–O4": 1.86}, "bader_charge_e": -1.02, "bader_charges_e": {"Mo1": 0.94, "O2": -1.0, "H3": 0.03, "O4": -0.99}, "work_function_eV": {"clean": 4.45, "with_it": 4.64}, "d_band_centre_of_the_bonded_atoms_when_clean_eV": -0.11, "largest_move_of_a_slab_atom_Å": 0.22, "wavenumbers_cm-1": "1326i 139 143 179 211 244 335 393 666 672 727 1094", "structure_Å": "Mo1 0.00 0.00 1.79; O2 -1.65 0.84 2.16; H3 -2.63 0.35 1.37; O4 1.24 -1.37 2.05; Si(s) -0.98 -1.19 -0.02; Si(s) 0.91 1.18 -0.03; Mo(s) -1.74 1.48 0.00; Mo(s) 1.65 -1.54 0.06; Si(s) -3.52 -0.59 0.06"}}, "run_times": ["a search for a fragment's poses with the learned potential PET-MAD (88 atoms): 747 s on 16 vCPUs (Intel Xeon).", "a search for a step's saddles with the learned potential PET-MAD (88 atoms): 549 s on 16 vCPUs (AMD EPYC).", "rev-vdW-DF2 search for a saddle and its ends in our DFT code, with the learned potential PET-MAD choosing the steps (88 atoms): 586 s on 16 vCPUs (AMD EPYC).", "rev-vdW-DF2 relaxation of a slab in our DFT code (84 atoms): 23 s on 16 vCPUs (AMD EPYC).", "rev-vdW-DF2 single point on a slab in our DFT code, with a search for lower electronic states, 3 runs (84 to 88 atoms): 35 to 324 s each on 16 vCPUs (AMD EPYC, Intel Xeon).", "r²SCAN+rVV10 single point on a slab in our DFT code, with a search for lower electronic states, 2 runs (84 to 88 atoms): 125 to 251 s each on 16 vCPUs (AMD EPYC, Intel Xeon).", "optB88-vdW single point on a slab in our DFT code, with a search for lower electronic states, 2 runs (84 to 88 atoms): 51 to 63 s each on 16 vCPUs (AMD EPYC, Intel Xeon).", "RPBE single point on a slab in our DFT code, with a search for lower electronic states, 2 runs (84 to 88 atoms): 101 to 105 s each on 16 vCPUs (Intel Xeon).", "searches for saddles and their ends with a learned potential, and not DFT (88 atoms): 17 s on one shared H100.", "rev-vdW-DF2 force constants of an adsorbate by finite differences in our DFT code (88 atoms): 515 s on 16 vCPUs (AMD EPYC)."]}